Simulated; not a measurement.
{"formula": "Cs2CaCe2Se6", "space_group": "C2/m", "property": "spin–orbit splittings at the band edges", "method": {"name": "r²SCAN with spin–orbit coupling", "program": "dft", "known_error": "In our tests on 11 semiconductors with no atom heavier than tellurium, r²SCAN's split-off energies were typically 5% under the measured ones (in Carrier and Wei, arXiv:cond-mat/0403409), while its gaps are usually too narrow, and its spin splittings have had only one test against measurement (Sakano et al., arXiv:1205.3005)."}, "notes": ["The bands, and so the gap, were made self-consistent with spin–orbit coupling, with no atom moved.", "The crystal has an inversion, which with time reversal keeps every level twofold, so no band's spins are split.", "The remaining notes are on the crystal's structure and ground state.", "r²SCAN leaves the 4f electron of trivalent Ce at the Fermi level, which can make an insulator a metal. A partly filled 4f shell has several states in r²SCAN, and a calculation can end in one that is up to 0.1 eV per atom above the lowest.", "The gap in r²SCAN+rVV10 is typically 20 to 30% too narrow, by our tests."], "caution": "The crystal's structure or ground state is in some doubt; see the notes after the results.", "values": {"r²SCAN_gap_without_the_coupling_eV": 1.25, "r²SCAN_gap_with_the_coupling_eV": 1.16, "valence_top_at": "Γ", "conduction_bottom_at": "Γ", "valence_spin_splitting_meV": 0, "valence_spin_splitting_coefficient_α_eV_Å": 0, "conduction_spin_splitting_meV": 0, "conduction_spin_splitting_coefficient_α_eV_Å": 0}, "structure": {"cell": {"a": 7.333, "b": 12.734, "c": 8.735, "beta": 105.53}, "sites": [["Cs", "4g", 0, 0.1621, 0], ["Ca", "2c", 0, 0, 0.5], ["Ce", "4h", 0, 0.3339, 0.5], ["Se", "4i", 0.2872, 0, 0.3157], ["Se", "8j", 0.2311, 0.1733, 0.6835]], "relaxed_in": "r²SCAN+rVV10", "starting_structure": "a calculated one from the Alexandria database"}, "ground_state": {"method": "r²SCAN+rVV10", "program": "dft", "energy_above_hull_meV_per_atom": 46, "magnetic_order": "none"}, "notes_on_the_results": {"notes": ["Without the coupling, neither edge is a threefold level that lies clear of the other bands, so no split-off energy is given.", "The remaining notes are on the crystal's structure and ground state.", "Its Ce comes out tetravalent, with no moment, which is doubtful in a compound without N, O, F or Cl: in our tests Ce was trivalent in all 30 such compounds that had a gap and a measured structure, though most of their formulas ask for that. So the real crystal, if it exists, may have moments on Ce, and then a narrower gap or none, whatever the method's usual error."]}, "run_times": {"this_property": ["r²SCAN single point, 2 runs (11 atoms): 16 s (30 k-points) and 35 s (100 k-points) on 4 vCPUs (Intel Xeon).", "r²SCAN single point with band energies (11 atoms, 30 k-points, bands at 77 k-points): 8 s on 16 vCPUs (AMD EPYC).", "r²SCAN single point with band energies (11 atoms, 30 k-points, bands at 41 k-points): 42 s on 4 vCPUs (Intel Xeon).", "r²SCAN+SOC single point with band energies (11 atoms, 30 k-points, with a search for the band edges over many further k-points): 37 s on 16 vCPUs (Intel Xeon).", "Together these used 18 vCPU-minutes."]}}